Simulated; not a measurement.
{"formula": "CaMn3Br8", "space_group": "R-3m", "property": "one free layer's structure and bands, and the energy to peel it off the crystal", "method": {"name": "r²SCAN+U+rVV10 (U = 1.7 eV on Mn), with HSE06 for the gap that is marked so", "program": "dft", "known_error": "Layers with moments or a Hubbard U are all but untested against measurement, and in our tests of r²SCAN+rVV10 on others its exfoliation energies lay within the wide scatter of measurements for three crystals and 35% under the one measurement for a fourth, the gaps of 11 monolayers were on average a fifth narrower than tunnelling spectra give on a substrate (which itself narrows them), and the ionisation energies of three dichalcogenides were within 0.15 eV of the usual values on a substrate, so that with the narrow gaps their affinities came out 0.4 to 0.6 eV too large, while wide-gap BN's ionisation energy was 1.5 eV too small. Those tests were all without HSE06."}, "notes": ["The layer's gap and levels depend on the Hubbard U, and on the program: in our tests on three such layers, two programs' gaps differed by 0.03 to 0.5 eV.", "The layer's values leave out spin–orbit coupling.", "The free layer keeps the order of spins that it has within the crystal, though the crystal as a whole is antiferromagnetic, and no other was tried.", "The shortest contact between the crystal's layers is Br–Br.", "The layer was relaxed with about 14 Å of vacuum between its images, keeping its symmetry, and wasn't tested for distortions or unstable vibrations. Its cell is converged to about 0.3% by its stress, with any steps made between relaxations in fixed cells.", "The space group and the ground state are the bulk crystal's, as are the sizes of the errors in the later notes, though their warnings about the method hold for the layer too.", "The remaining notes are on the crystal's structure and ground state.", "In our tests on five chlorides and bromides, the gap in r²SCAN with a U was up to 1.5 eV too narrow.", "r²SCAN+U+rVV10 can choose the wrong magnetic order, or give one to a crystal that really has none."], "caution": "Some of these results are doubtful; see the notes after them.", "structure": {"free_layer": {"layer_group_in_its_standard_setting": "p-3m1", "cell": {"a": 7.894, "b": 7.894, "gamma": 120.0}, "columns": ["element", "x", "y", "height_Å", "moment_within_its_sphere_μB"], "atoms": [["Ca", 0.0, 0.0, 0.0, 0.0], ["Mn", 0.0, 0.5, 0.0, 4.58], ["Mn", 0.5, 0.0, 0.0, 4.58], ["Mn", 0.5, 0.5, 0.0, 4.58], ["Br", 0.1749, 0.3499, -1.547, 0.04], ["Br", 0.1749, 0.8251, -1.547, 0.04], ["Br", 0.6501, 0.8251, -1.547, 0.04], ["Br", 0.6667, 0.3333, -1.497, 0.06], ["Br", 0.3333, 0.6667, 1.497, 0.06], ["Br", 0.3499, 0.1749, 1.547, 0.04], ["Br", 0.8251, 0.1749, 1.547, 0.04], ["Br", 0.8251, 0.6501, 1.547, 0.04]], "relaxed_in": "r²SCAN+U+rVV10 (U = 1.7 eV on Mn)"}, "bulk_crystal": {"cell": {"a": 7.894, "c": 18.83}, "sites": [["Ca", "3a", 0, 0, 0], ["Mn", "9e", 0.5, 0, 0], ["Br", "6c", 0, 0, 0.2534], ["Br", "18h", 0.1584, 0.8416, 0.5849]], "relaxed_in": "r²SCAN+U+rVV10 (U = 1.7 eV on Mn)", "starting_structure": "a guess, made by putting other elements into another crystal's structure, and relaxing or resizing it with learned potentials"}}, "values": {"exfoliation_energy_meV_per_Å2": 11.8, "exfoliation_energy_meV_per_atom": 53, "layer_band_gap_eV": 3.78, "layer_gap_is_direct": true, "layer_least_direct_gap_within_one_spin_eV": 4.33, "layer_valence_top_at": "Γ", "layer_conduction_bottom_at": "Γ", "layer_band_gap_hse06_eV": 4.42, "layer_ionisation_energy_eV": 7.05, "layer_electron_affinity_eV": 3.28, "layer_magnetic_order": "ferromagnetic", "layer_net_moment_μB_per_formula_unit": 15.0, "layer_thickness_between_outermost_nuclei_Å": 3.09, "layer_strain_when_freed_percent": 0.0, "layer_spacing_in_the_crystal_Å": 6.28, "shortest_contact_between_layers_Å": 3.86}, "ground_state": {"method": "r²SCAN+U+rVV10", "program": "dft", "energy_above_hull_meV_per_atom": 12, "magnetic_order": "antiferromagnetic"}, "notes_on_the_results": {"notes": ["The edges of the layer's gap belong to opposite spins.", "Where the edges lie is less sure than the gap, since other valleys may come close.", "In HSE06, by the DFT code, at the same positions and without spin–orbit coupling, the layer's gap is 4.42 eV. The crystal's gap in HSE06 is 4.41 eV.", "The remaining notes are on the crystal's structure and ground state.", "The crystal's relaxation began in space group C2/m with 12 atoms in the primitive cell, and ended within 0.03 Å of the higher symmetry of space group R-3m."]}, "run_times": {"this_property": ["r²SCAN+U+rVV10 single point, 6 runs (24 atoms, 3×3×3 k-mesh, spin-polarised): 11 to 37 s each on 16 vCPUs, summing to 2.4 min.", "r²SCAN+U+rVV10 single point, 2 runs (12 atoms, 9 k-points, spin-polarised, cell with vacuum): 12 to 25 s each on 4 vCPUs.", "r²SCAN+U+rVV10 relaxation in a fixed cell, 2 runs (12 atoms, 9 k-points, spin-polarised, cell with vacuum, 4 steps): 9 to 10 s each on 16 vCPUs (AMD EPYC).", "r²SCAN+U+rVV10 single point with band energies, 2 runs (12 atoms, 9 k-points, spin-polarised, cell with vacuum): 17 s (bands at 37 k-points) and 27 s (bands at 47 k-points) on 16 vCPUs (AMD EPYC).", "HSE06 single point with band energies, 2 runs (bands at 4 k-points, spin-polarised): 33 s (12 atoms, 9 k-points, cell with vacuum) and 63 s (24 atoms, 15 k-points) on 32 vCPUs.", "Together these used 1.8 vCPU-hours."]}}